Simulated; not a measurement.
{"formula": "MgGa2Se2S2", "space_group": "R-3m", "property": "point defect", "of": {"defect": "F on S's site"}, "method": {"name": "r²SCAN+rVV10 supercell at one k-point, searched from several starting structures in PBEsol, corrected for its size, and set against HSE06's band edges", "program": "VASP 6.6.1, with our DFT code for the band edges and the permittivity, and pydefect 0.10.1 for the correction"}, "notes": ["Charges from +1 to −1 were calculated, in a supercell of 49 atoms whose images lie 10.1 Å apart. There, at one mean-value k-point, away from Γ, VASP relaxed eleven defect structures with PBEsol, and then, with r²SCAN+rVV10, the best at each charge that the defect held. A relaxation stops, often at its first step in the second functional, once it is predicted to gain under 4 meV more in the first or 8 meV in the second, and that gain is counted. One that runs out of steps may have up to 50 meV left. The size correction (after Kumagai and Oba) uses a static permittivity of 6.6 to 10.4 by axis.", "Only the nearest neighbours are listed, so longer bonds may be left out.", "The remaining notes are on the crystal's structure and ground state.", "The gap in r²SCAN+rVV10 is typically 20 to 30% too narrow, by our tests."], "caution": "Some of these results are doubtful; see the notes after them.", "values": {"host_band_gap_eV": 2.38, "stable_charges": null, "transition_levels": [{"charges": "+1/0", "above_valence_band_eV": null, "below_conduction_band_eV": null}, {"charges": "0/-1", "above_valence_band_eV": null, "below_conduction_band_eV": null}], "formation_energy_with_fermi_level_at_valence_band_top_eV": {"+1": -0.07, "0": null, "-1": 3.34}, "formation_energy_with_fermi_level_in_mid_gap_eV": null, "growth_for_these_energies": {"favours_the_defect": "most", "chemical_potentials_from_elements_at_0_K_eV": {"F": -4.49, "S": -0.97}, "in_equilibrium_with": ["solid MgF₂ from the Materials Project", "solid GaSe from the Materials Project"]}, "unpaired_electrons": {"+1": 0, "0": 1, "-1": 0}}, "structure": {"cell": {"a": 3.806, "c": 37.604}, "sites": [["Mg", "3a", 0, 0, 0], ["Ga", "6c", 0, 0, 0.2401], ["Se", "6c", 0, 0, 0.1227], ["S", "6c", 0, 0, 0.2982]], "relaxed_in": "r²SCAN+rVV10", "starting_structure": "a calculated one, made by putting other elements into a structure from the Materials Project or the Crystallography Open Database and relaxing it with the learned potential PET-OMat"}, "ground_state": {"method": "r²SCAN+rVV10", "program": "our DFT code", "energy_above_hull_meV_per_atom": 0, "magnetic_order": "none"}, "notes_on_the_results": {"notes": ["Aligned by the mean electrostatic potential, HSE06's valence-band top lies 0.36 eV below r²SCAN+rVV10's, and its conduction-band bottom 0.21 eV above r²SCAN+rVV10's, whose gap is 1.81 eV with the supercell's settings. Unless it is said below, a deep level stays put while those edges move, so its depth changes by that edge's shift.", "The charges' crossing (+1/−1) lies 1.70 eV above the valence-band top.", "At a charge of +1, it has 1 Ga at 1.86 Å and 1 Mg at 2.68 Å, where S had 1 Ga at 2.18 Å and 3 Mg at 2.56 Å (of which 2 Mg are now 2.84 to 2.91 Å away), and lies 0.3 Å off the site. At a charge of −1, it has 3 Mg at 2.09 Å, where S had 1 Ga at 2.18 Å and 3 Mg at 2.56 Å (of which 1 Ga is now 2.67 Å away), and lies 0.9 Å off the site. At a charge of 0 the defect has the localised electron. 41% of its orbital is on one Ga, with 41% in all on three Se and 7% on one F nearby. The Ga's bond to F, of 1.86 Å, lengthens by 0.74 Å, and its 3 bonds to Se, of 2.43 Å, lengthen by 0.12 Å.", "The following capture's numbers are only for information, and aren't settled, since the energy of one of its two charges isn't. At a charge of 0 the defect can capture a hole from the valence-band top, which frees 1.52 eV. The atoms then move, by 5.1 amu^½ Å in mass-weighted distance, and give 1.23 eV to phonons, so the emission peaks at 0.28 eV. Of that relaxation, 0.18 eV is the correction for the cell's size, mostly for the ions' polarisation beyond it. The motion and its forces are only those within the cell. By the forces that set off that motion, the phonons' mean energy is 18 meV, and so the Huang–Rhys factor is 70. That makes the band 0.35 eV wide at half its height in the cold, and 0.61 eV at 300 K. The two states' parabolas cross 0.02 eV up, which is the classical barrier to capture without light. Any error in HSE06's gap passes into these energies.", "At a charge of 0 the electron is loosely trapped. In our tests such ones came out up to 1.1 eV deeper than in HSE06, so that charge's energy and levels aren't settled. That charge may be the lowest in mid-gap, so the energy there isn't settled.", "These numbers aren't settled, and are only for information. The charges that came out stable are +1, 0 and −1. With the Fermi level at the valence-band top, the formation energy came out at 1.45 eV at a charge of 0. A localised carrier's energy is from an orbital of the distorted cell without it, and moves with its band edge from r²SCAN to HSE06. Counted from the valence-band top, the runs put the level (+1/0) at 1.52 eV and the level (0/−1) at 1.89 eV. In mid-gap the formation energy came out at 1.12 eV.", "F₂ is taken as no richer than at 1000 K and 1 bar, and all else is at 0 K. With the Fermi level less than 0.07 eV above the valence-band top its energy is below zero, so it would form until it had pushed the Fermi level back."], "on_the_method": {"known_error": "Twenty donors' levels were 0.15 eV from measured ones on average, but the seven deeper than 0.1 eV were 0.4 off and the worst 1.4; formation energies were 0.5 eV off for Schottky and Frenkel pairs, nearly all in halides, and a like calculation of neutral oxygen vacancies was 0.8 eV off."}}, "run_times": {"this_property": ["Our DFT code, r²SCAN single point, 2 runs (7 atoms): 6 s (100 k-points) and 8 s (256 k-points) on 4 vCPUs (AMD EPYC).", "Our DFT code, r²SCAN single point with band energies, 2 runs (7 atoms, 100 k-points): 6 s (bands at 3 k-points) and 10 s (bands at 59 k-points) on 4 vCPUs (AMD EPYC).", "Our DFT code, HSE06 single point with band energies (7 atoms, 100 k-points, bands at 2 k-points): 6.7 min on 16 vCPUs (AMD EPYC).", "Our DFT code, r²SCAN single point with band energies (7 atoms, 128 k-points, bands at 4 k-points): 10 s on 4 vCPUs (Intel Xeon).", "Our DFT code, r²SCAN DFPT Γ-point phonons, permittivity and Born charges with their ground state (7 atoms, 98 k-points, further k-points of its own for the field's response): 14 s on 16 vCPUs (AMD EPYC).", "pydefect, finite-size charge corrections, 13 runs: 2 s each on 4 vCPUs (AMD EPYC), summing to 26 s.", "Its runs, timed or not, include those on the perfect crystal, and any on an element, but not those behind its hull of competing phases."]}}